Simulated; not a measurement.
{"material": "GaN with Yb on 16.7% of the cation sites, stress-free", "series": ["GaN with 8 X on cation sites, in a cell of 48 formula units, stress-free: the element X changes", "GaN with n Yb on cation sites, in a cell of 48 formula units, stress-free: the number n changes"], "method": "Plane-wave PAW DFT in our DFT code, with static nuclei, in a neutral periodic cell of 48 formula units, Ga40Yb8N48. Structures were searched with the learned potential PET-MAD, which also proposed the steps, and relaxed on r²SCAN+rVV10's forces at the k-point (¼, ¼, ¼). Values in r²SCAN, PBEsol and LDA are each relaxed again in that functional, on its own lattice, and HSE06's are single points on the r²SCAN+rVV10 structures. Energies, gaps and charges are taken on four k-points that include Γ, after a search for lower electronic states, which also tries spin in the main method, and in the others if the gap is narrow. A gap is between the last filled and the first empty level there, a defect's included. The smooth cutoff is centred at 570 eV, or 510 eV in HSE06. The cell's size and c/a are free, and it keeps its hexagonal or cubic shape. The cations are in one fixed quasi-random arrangement. The 4f shell of Yb is held in the core. Coordinations are Hoppe's effective ones, with their weighted bond lengths. The layered structure is the wurtzite's own cell, relaxed with each column's mean buckling held at zero, so it needn't be a minimum. Rock salt and zinc blende have a quasi-random arrangement of their own. Two cells' levels are lined up by the mean electrostatic potential at their N atoms. There is no vibrational, surface or interface energy.", "known_errors": ["The checks against measurements give mean differences, for r²SCAN+rVV10 unless another method is named. Our marks were set beforehand. A value's is in brackets, and changes between compositions or stresses have to be within 50% of their size, with 80% going the right way.", "The lattice constant a, against AlScN and GaScN films: 0.8% off on 13 values (mark 1%); the changes are 31% off; 9 of 9 go the right way. This met our marks.", "The ratio c/a, against AlScN, AlBN, GaScN and ZnMgO films: 0.9% off on 20 values (mark 1.5%); the changes are 33% off; 12 of 12 go the right way. This met our marks.", "The HSE06 gap, against AlScN, AlBN, AlYN and ZnMgO films: 12% off on 13 values (mark 10%); the changes are 39% off; 7 of 8 go the right way. This missed our marks.", "The dopant's share past which rock salt is lower than wurtzite, against where it first appears in films: 33% off on 4 values (mark 25%). This missed our marks. It's 49% against 35 to 40% in AlScN, 37% against 58% in ZnMgO, and 19% against 30% in AlCrN.", "Other dopants weren't checked, nor the effects of vacancies or strain.", "VASP's r²SCAN+rVV10 differs by 1% on 7 energies (of 339 meV per formula unit on average).", "In undoped crystals, on 33 energies (of 350 meV per formula unit on average), the differences from the RPA are 3% for r²SCAN+rVV10, 5% for r²SCAN, 9% for PBEsol, 6% for LDA and 4% for HSE06.", "A doped cell's stress-free phases are searched twice, the second time harder. So a lower form may remain.", "Another quasi-random arrangement of the dopants changed 36 energies between phases by 5% on average, and 27 meV per formula unit at most."], "doubts": ["Some of these results are doubtful; see the notes after them."], "energy_over_the_wurtzite_phase_meV_per_formula_unit": {"layered hexagonal (held flat)": {"r²SCAN+rVV10": 352.9, "r²SCAN": 360.8, "PBEsol": 330.1, "LDA": 340.8, "HSE06": 358.6, "methods_agree_on_the_sign": "yes"}, "rock salt": {"r²SCAN+rVV10": 631.0, "LDA": 606.5, "HSE06": 700.1, "methods_agree_on_the_sign": "yes among these, but there is no value in r²SCAN and PBEsol"}, "zinc blende": {"r²SCAN+rVV10": 43.0, "r²SCAN": 42.9, "PBEsol": 38.2, "LDA": 37.9, "HSE06": 48.6, "methods_agree_on_the_sign": "yes"}}, "lowest_of_these": {"r²SCAN+rVV10": "wurtzite", "r²SCAN": "wurtzite", "PBEsol": "wurtzite", "LDA": "wurtzite", "HSE06": "wurtzite"}, "changes": {"from": "GaN, stress-free", "the layered hexagonal (held flat) phase's energy over the wurtzite phase's, in meV per formula unit": {"r²SCAN+rVV10": -137.3, "r²SCAN": -134.6, "PBEsol": -138.0, "LDA": -146.2, "HSE06": -131.1, "methods_agree_on_the_sign": "yes"}, "the rock salt phase's energy over the wurtzite phase's, in meV per formula unit": {"r²SCAN+rVV10": -260.3, "LDA": -274.1, "HSE06": -255.0, "methods_agree_on_the_sign": "yes among these, but there is no value in r²SCAN and PBEsol"}, "the zinc blende phase's energy over the wurtzite phase's, in meV per formula unit": {"r²SCAN+rVV10": 29.3, "r²SCAN": 28.9, "PBEsol": 26.6, "LDA": 27.1, "HSE06": 29.7, "methods_agree_on_the_sign": "yes"}, "the wurtzite phase's gap, in eV": {"r²SCAN+rVV10": 0.02, "r²SCAN": 0.03, "PBEsol": 0.05, "LDA": 0.04, "HSE06": -0.03, "methods_agree_on_the_sign": "too close to tell"}, "the wurtzite phase's last filled and first empty levels, in eV": {"HSE06": [-0.38, -0.42]}}, "phases": {"wurtzite": {"search": "PET-MAD relaxed 51 starts, of which 51 kept this phase, and r²SCAN+rVV10 refined 2.", "r²SCAN+rVV10": {"a_A": 3.271, "c_A": 5.232, "c_over_a": 1.599, "mean_u": 0.3816, "least_and_most_buckling_of_a_column_A": [0.36, 0.7], "volume_per_cation_site_A3": 24.24, "by_element": {"Ga": {"coordination": 4.0, "bond_A": 1.957, "bader_charge_e": 1.64}, "Yb": {"coordination": 4.0, "bond_A": 2.174, "bader_charge_e": 1.94}, "N": {"coordination": 3.8, "bond_A": 1.976, "bader_charge_e": -1.69}}}, "r²SCAN": {"a_A": 3.278, "c_A": 5.245}, "PBEsol": {"a_A": 3.275, "c_A": 5.24}, "LDA": {"a_A": 3.244, "c_A": 5.192}, "gap_eV": {"r²SCAN+rVV10": 2.39, "r²SCAN": 2.39, "PBEsol": 1.94, "LDA": 2.17, "HSE06": 3.23}}, "layered hexagonal (held flat)": {"r²SCAN+rVV10": {"a_A": 3.409, "c_A": 4.696, "c_over_a": 1.377, "mean_u": 0.5, "least_and_most_buckling_of_a_column_A": [0.0, 0.0], "volume_per_cation_site_A3": 23.64, "by_element": {"Ga": {"coordination": 3.6, "bond_A": 1.965, "bader_charge_e": 1.67}, "Yb": {"coordination": 4.7, "bond_A": 2.206, "bader_charge_e": 1.95}, "N": {"coordination": 3.6, "bond_A": 1.992, "bader_charge_e": -1.72}}}, "r²SCAN": {"a_A": 3.411, "c_A": 4.737}, "PBEsol": {"a_A": 3.416, "c_A": 4.693}, "LDA": {"a_A": 3.386, "c_A": 4.643}, "gap_eV": {"r²SCAN+rVV10": 1.62, "r²SCAN": 1.6, "PBEsol": 1.17, "LDA": 1.4, "HSE06": 2.39}, "last_filled_and_first_empty_levels'_shifts_from_the_wurtzite_phase_eV": {"HSE06": [0.73, -0.1]}}, "rock salt": {"search": "PET-MAD relaxed 51 starts, of which 51 kept this phase, and r²SCAN+rVV10 refined 2.", "r²SCAN+rVV10": {"a_A": 4.333, "volume_per_cation_site_A3": 20.34, "by_element": {"Ga": {"coordination": 5.6, "bond_A": 2.119, "bader_charge_e": 1.7}, "Yb": {"coordination": 5.9, "bond_A": 2.275, "bader_charge_e": 1.98}, "N": {"coordination": 5.6, "bond_A": 2.139, "bader_charge_e": -1.75}}}, "LDA": {"a_A": 4.3}, "gap_eV": {"r²SCAN+rVV10": 1.79, "LDA": 1.32, "HSE06": 2.5}, "last_filled_and_first_empty_levels'_shifts_from_the_wurtzite_phase_eV": {"HSE06": [0.49, -0.23]}}, "zinc blende": {"search": "PET-MAD relaxed 51 starts, of which 51 kept this phase, and r²SCAN+rVV10 refined 2.", "r²SCAN+rVV10": {"a_A": 4.596, "volume_per_cation_site_A3": 24.28, "by_element": {"Ga": {"coordination": 4.0, "bond_A": 1.958, "bader_charge_e": 1.63}, "Yb": {"coordination": 4.0, "bond_A": 2.167, "bader_charge_e": 1.92}, "N": {"coordination": 3.8, "bond_A": 1.978, "bader_charge_e": -1.68}}}, "r²SCAN": {"a_A": 4.607}, "PBEsol": {"a_A": 4.602}, "LDA": {"a_A": 4.559}, "gap_eV": {"r²SCAN+rVV10": 2.32, "r²SCAN": 2.32, "PBEsol": 1.87, "LDA": 2.08, "HSE06": 3.16}, "last_filled_and_first_empty_levels'_shifts_from_the_wurtzite_phase_eV": {"HSE06": [-0.08, -0.15]}}}, "r²SCAN+rVV10_structure_of_the_wurtzite_phase": {"cell_A": [[9.813, 0.0, 0.0], [0.0, 11.331, 0.0], [0.0, 0.0, 10.463]], "fractional_positions": {"Ga": "0.0018 0.0007 0.0000; 0.1635 0.2472 0.9987; 0.9983 0.1629 0.2496; 0.1612 0.4089 0.2483; 0.9939 0.0001 0.5005; 0.1580 0.2500 0.5000; 0.9977 0.1668 0.7498; 0.1631 0.4113 0.7522; 0.0070 0.5033 0.9971; 0.1578 0.7553 0.0022; 0.0026 0.6733 0.2507; 0.1581 0.9234 0.2483; 0.9950 0.4995 0.5058; 0.1570 0.7554 0.5002; 0.9970 0.6676 0.7489; 0.1587 0.9210 0.7528; 0.3285 0.9995 0.0024; 0.4991 0.2510 0.0043; 0.3296 0.1726 0.2464; 0.5064 0.4034 0.2519; 0.5054 0.2444 0.4963; 0.3298 0.1603 0.7527; 0.3303 0.4906 0.0132; 0.4989 0.7523 0.9989; 0.5036 0.9252 0.2526; 0.5073 0.7531 0.5061; 0.4991 0.9191 0.7493; 0.8343 0.2510 0.9962; 0.6700 0.1613 0.2541; 0.6742 0.9977 0.5026; 0.8339 0.2497 0.5045; 0.6690 0.1649 0.7457; 0.8395 0.4186 0.7540; 0.6644 0.4995 0.9990; 0.8423 0.7497 0.9978; 0.8386 0.9194 0.2531; 0.6756 0.5002 0.5090; 0.8351 0.7495 0.5049; 0.6749 0.6719 0.7524; 0.8403 0.9150 0.7480", "Yb": "0.3317 0.0030 0.4917; 0.5040 0.4060 0.7479; 0.3277 0.6718 0.2339; 0.3294 0.4949 0.4823; 0.3278 0.6707 0.7557; 0.6680 0.0012 0.9930; 0.8413 0.4135 0.2463; 0.6692 0.6724 0.2485", "N": "0.9978 0.0039 0.1870; 0.1599 0.2465 0.1855; 0.9957 0.1639 0.4391; 0.1392 0.4071 0.4326; 0.9980 0.0046 0.6879; 0.1643 0.2462 0.6899; 0.9985 0.1657 0.9370; 0.1669 0.4125 0.9410; 0.0206 0.5136 0.1813; 0.1486 0.7669 0.1846; 0.9973 0.6637 0.4399; 0.1465 0.9141 0.4329; 0.0029 0.5004 0.6939; 0.1474 0.7616 0.6862; 0.0030 0.6654 0.9351; 0.1649 0.9189 0.9409; 0.3308 0.0046 0.1961; 0.5037 0.2404 0.1908; 0.3298 0.1885 0.4312; 0.5241 0.4073 0.4420; 0.3277 0.9962 0.6995; 0.4976 0.2241 0.6802; 0.3326 0.1665 0.9422; 0.4954 0.4166 0.9544; 0.3349 0.4772 0.2050; 0.5016 0.7724 0.1800; 0.3325 0.6859 0.4489; 0.5185 0.9126 0.4385; 0.3204 0.4918 0.6885; 0.5153 0.7572 0.6918; 0.3281 0.6612 0.9714; 0.4822 0.9109 0.9339; 0.6712 0.9997 0.2006; 0.8329 0.2327 0.1820; 0.6721 0.1626 0.4421; 0.8340 0.4152 0.4544; 0.6718 0.9982 0.6955; 0.8336 0.2521 0.6921; 0.6650 0.1856 0.9304; 0.8375 0.4196 0.9453; 0.6547 0.4929 0.1825; 0.8496 0.7603 0.1831; 0.6695 0.6645 0.4559; 0.8346 0.9134 0.4420; 0.6832 0.5086 0.6956; 0.8369 0.7519 0.6910; 0.6687 0.6686 0.9438; 0.8510 0.9093 0.9327"}}, "notes_on_the_results": {"doubts": ["In r²SCAN, the rock salt phase distorted past our own limit of 0.40 Å rms. It ended 0.45 Å rms from that lattice's sites.", "In PBEsol, the rock salt phase distorted past our own limit of 0.40 Å rms. It ended 0.40 Å rms from that lattice's sites."]}, "run_times": ["one phase's search with PET-MAD, and its r²SCAN+rVV10 relaxations in our DFT code, 6 runs (96 atoms): 143 to 679 s each on 8 vCPUs (AMD EPYC, Intel Xeon).", "one route's r²SCAN+rVV10 relaxations and elastic bands in our DFT code, with starts and steps from PET-MAD (96 atoms): 954 s on 8 vCPUs (Intel Xeon).", "r²SCAN+rVV10 single points in our DFT code, with a search for lower electronic states and Bader charges (96 atoms): 1,539 s on 8 vCPUs (Intel Xeon).", "the phases, bands and saddle relaxed again in r²SCAN, in our DFT code, with steps from PET-MAD (96 atoms): 1,497 s on 8 vCPUs (Intel Xeon).", "r²SCAN single points in our DFT code, with a search for lower electronic states (96 atoms): 510 s on 8 vCPUs (Intel Xeon).", "the phases, bands and saddle relaxed again in PBEsol, in our DFT code, with steps from PET-MAD (96 atoms): 453 s on 8 vCPUs (AMD EPYC).", "PBEsol single points in our DFT code, with a search for lower electronic states (96 atoms): 192 s on 8 vCPUs (AMD EPYC).", "the phases, bands and saddle relaxed again in LDA, in our DFT code, with steps from PET-MAD (96 atoms): 686 s on 8 vCPUs (Intel Xeon).", "LDA single points in our DFT code, with a search for lower electronic states (96 atoms): 315 s on 8 vCPUs (Intel Xeon).", "HSE06 single points in our DFT code, with a search for lower electronic states (96 atoms): 1,297 s on 16 vCPUs (AMD EPYC)."]}